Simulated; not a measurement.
{"formula": "LuFe4B", "space_group": "P6/mmm", "property": "plasma frequency and Fermi velocity", "method": {"name": "r²SCAN", "program": "The DFT code and BoltzTraP2 26.3.1", "known_error": "In our tests on 28 metals, its plasma frequencies missed the measured ones by 13% in the median and were mostly too high, most of all in the magnets Fe and FeSn, at 1.7 and 2.6 times the measured."}, "notes": ["BoltzTraP2 interpolated the bands from 700 irreducible k-points. The sums over the Fermi surface are at 300 K, without spin–orbit coupling. The plasma frequency is Drude's, unscreened. All electrons are taken to have one mean free path λ, which isn't calculated. Correlations that make electrons heavier are left out.", "These are the figures of the magnetic order that is given, and can change much with that order.", "The remaining notes are on the crystal's structure and ground state.", "r²SCAN puts the magnetic metals Cr, Fe and Co too low in energy beside many of their compounds, so one that has been made can seem unstable, most of all where that element is among its competing phases.", "r²SCAN can give a metal moments that are too large, or that the real one lacks, and can choose the wrong order."], "structure": {"cell": {"a": 5.013, "c": 7.022}, "sites": [["Lu", "1a", 0, 0, 0], ["Lu", "1b", 0, 0, 0.5], ["Fe", "2c", "1/3", "2/3", 0], ["Fe", "6i", 0.5, 0, 0.2848], ["B", "2d", "1/3", "2/3", 0.5]], "relaxed_in": "r²SCAN", "starting_structure": "a calculated one from the Materials Project"}, "values": {"plasma_frequency_eV": 3.45, "rms_fermi_velocity_1e5_m_per_s": 4.06, "resistivity_times_mean_free_path_1e-16_ohm_m2": 19.1, "lowest_plasma_frequency_eV": 2.78, "highest_plasma_frequency_eV": 4.5, "resistivity_times_mean_free_path_along_best_axis_1e-16_ohm_m2": 14.1, "resistivity_times_mean_free_path_along_worst_axis_1e-16_ohm_m2": 23.3, "spin_polarisation_of_current_percent": 59}, "ground_state": {"method": "r²SCAN", "program": "dft", "energy_above_hull_meV_per_atom": 34, "magnetic_order": "ferromagnetic"}, "notes_on_the_results": {"notes": ["The plasma frequency is 2.78 eV in the ab plane and 4.50 along c, with a root mean square of 3.45.", "The resistivity times λ is 23.3 × 10⁻¹⁶ Ω m² in the ab plane and 14.1 along c, with a harmonic mean of 19.1.", "The mean plasma frequency is 3.08 eV for the majority spin and 1.56 eV for the minority spin, which add in squares. In these sums the two spins have 0.17 and 0.18 states per eV and atom, with root-mean-square velocities of 5.20 and 2.55 × 10⁵ m/s. With one relaxation time, the current's spin polarisation is 59%, in favour of the majority spin."]}, "run_times": {"this_property": ["r²SCAN single point with band energies, 8 runs (12 atoms, 700 k-points, spin-polarised): from 21 s (bands at 126 k-points) to 49 s (bands at 320 k-points) on 16 vCPUs (AMD EPYC), summing to 4.8 min.", "BoltzTraP2, band interpolation and Boltzmann transport, 4 runs (12 atoms): from 9 s (12 bands, 48 irreducible k-points) to 13 s (12 bands, 259 irreducible k-points) on 4 vCPUs, summing to 44 s.", "Together these used 79 vCPU-minutes."]}}